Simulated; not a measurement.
{"formula": "Mg2SiSe4", "space_group": "Pnma", "property": "point defect", "of": {"defect": "Eu on Mg's site", "site": ["Mg", "4c", 0.2318, 0.25, 0.4939]}, "method": {"name": "HSE06 supercell at one k-point, with the atoms held where r²SCAN left them after a search in PBEsol, and corrected for its size", "program": "VASP 6.6.1, with our DFT code for the band gap and the permittivities, and pydefect 0.10.1 for the correction", "known_error": "Levels of a 4f shell weren't checked against measurement, but in r²SCAN Eu's lay 1.1 and 2.9 eV nearer the valence band, in two crystals, than an empirical model of spectra puts them."}, "notes": ["Where Eu has a partly filled d or f shell, its levels are less sure, since its structures and spins are r²SCAN's, and a hybrid too can misplace such a shell. Spin–orbit coupling is left out, though it is strong in the f shell of Eu.", "Each charge's spin was set by Hund's rule. Only the nearest neighbours are listed, so longer bonds may be left out.", "The remaining notes are on the crystal's structure and ground state.", "The gap in r²SCAN is typically 20 to 30% too narrow, by our tests."], "caution": "Some of these results are doubtful; see the notes after them.", "structure": {"cell": {"a": 13.405, "b": 7.831, "c": 6.254}, "sites": [["Mg", "4a", 0, 0, 0], ["Mg", "4c", 0.2318, 0.25, 0.4939], ["Si", "4c", 0.4111, 0.25, 0.9045], ["Se", "4c", 0.0677, 0.25, 0.7431], ["Se", "4c", 0.4076, 0.25, 0.2646], ["Se", "8d", 0.1673, 0.5212, 0.2491]], "relaxed_in": "r²SCAN", "starting_structure": "a calculated one from the Materials Project"}, "values": {"host_band_gap_eV": 3.07, "stable_charges": [1, 0], "transition_levels": [{"charges": "+1/0", "above_valence_band_eV": 0.52, "below_conduction_band_eV": 2.54}]}, "ground_state": {"method": "r²SCAN", "program": "our DFT code", "energy_above_hull_meV_per_atom": 0, "magnetic_order": "none"}, "notes_on_the_results": {"notes": ["Charges from +3 to −1 were calculated, in a supercell of 56 atoms whose images lie 10.0 Å apart. There, at one mean-value k-point, away from Γ, VASP relaxed 16 defect structures with PBEsol, and then, with r²SCAN, the best at each charge that the defect held. A relaxation stops, often at its first step in the second functional, once it is predicted to gain under 4 meV more in the first or 8 meV in the second, and that gain is counted. One that runs out of steps may have up to 50 meV left. The size correction (after Kumagai and Oba) uses a static permittivity of 9.4 to 10.7 by axis. Of two sites it is on the one that is lowest at a charge of +1, by 0.02 eV in PBEsol. Its other charges were started only there, and on another site its levels may differ.", "VASP then ran HSE06 on three of the defect's structures and on the perfect cell, with the atoms held. Those are the states that were stable in r²SCAN or might become so, and the hybrid hasn't tested any other charge. The valence-band top is the perfect cell's highest level, moved by r²SCAN's step from its k-point to the true top, and the gap of 3.1 eV is HSE06's by our DFT code.", "As the Fermi level rises through the gap, the defect's charge goes from +1 to 0. (+1/0) lies 0.52 eV above the valence-band top and 2.54 eV below the conduction-band bottom. No negative state was found to be stable in the gap (though the crossing (0/−1) lies only 0.48 eV inside the conduction band).", "Counting from the valence-band top, the study from r²SCAN's energies, in the same gap, has (+1/0) at 0.86 eV.", "At a charge of +1, with six unpaired electrons and 96% of the atoms' spin on one Eu, it has 6 Se at 2.87 to 2.94 Å, where Mg had 6 Se at 2.70 to 2.76 Å. At a charge of 0, with seven unpaired electrons and 99% of the atoms' spin on one Eu, it has 6 Se at 2.92 to 2.99 Å, where Mg had 6 Se at 2.70 to 2.76 Å.", "HSE06 often makes so wide a gap too narrow, by a few tenths of an eV or, in the widest, by over 2 eV, so levels may lie further from one edge or both than is given, and one just inside the true gap may be missed."]}, "run_times": {"this_property": ["Our DFT code, r²SCAN single point (28 atoms, 18 k-points): 23 s on 4 vCPUs (AMD EPYC).", "Our DFT code, HSE06 single point (28 atoms, 18 k-points): 1.9 min on 32 vCPUs (AMD EPYC).", "Our DFT code, r²SCAN single point with band energies (28 atoms, 32 k-points, bands at 4 k-points): 14 s on 16 vCPUs (AMD EPYC).", "Our DFT code, r²SCAN DFPT Γ-point phonons, permittivity and Born charges with their ground state (28 atoms, 24 k-points, further k-points of its own for the field's response): 3.7 min on 16 vCPUs (AMD EPYC).", "pydefect, finite-size charge corrections, 19 runs: 2 to 3 s each on 4 vCPUs, summing to 47 s.", "Its runs, timed or not, include those on the perfect crystal, and the semilocal search for the defect's structures."]}}